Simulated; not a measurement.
{"formula": "AsSF", "space_group": "P2_1/m", "property": "point defect", "of": {"defect": "F on S's site"}, "method": {"name": "r²SCAN+rVV10 supercell at one k-point, searched from several starting structures in PBEsol, corrected for its size, and set against HSE06's band edges", "program": "VASP 6.6.1, with our DFT code for the band edges and the permittivity, and pydefect 0.10.1 for the correction"}, "notes": ["Charges from +1 to −1 were calculated, in a supercell of 48 atoms whose images lie 10.4 Å apart. There, at one mean-value k-point, away from Γ, VASP relaxed ten defect structures with PBEsol, and then, with r²SCAN+rVV10, the best at each charge that the defect held. A relaxation stops, often at its first step in the second functional, once it is predicted to gain under 4 meV more in the first or 8 meV in the second, and that gain is counted. One that runs out of steps may have up to 50 meV left. The size correction (after Kumagai and Oba) uses a static permittivity of 3.9 to 9.7 by axis.", "The remaining notes are on the crystal's structure and ground state.", "The gap in r²SCAN+rVV10 is typically 20 to 30% too narrow, by our tests."], "caution": "Some of these results are doubtful; see the notes after them.", "structure": {"cell": {"a": 4.668, "b": 3.266, "c": 8.117, "beta": 92.7}, "sites": [["As", "2e", 0.2366, 0.25, 0.1702], ["S", "2e", 0.764, 0.25, 0.6393], ["F", "2e", 0.6166, 0.25, 0.1407]], "relaxed_in": "r²SCAN+rVV10", "starting_structure": "a calculated one from the Alexandria database"}, "values": {"host_band_gap_eV": 3.45, "stable_charges": [1, 0, -1], "transition_levels": [{"charges": "+1/0", "above_valence_band_eV": 0.83, "below_conduction_band_eV": 2.62}, {"charges": "0/-1", "above_valence_band_eV": 2.08, "below_conduction_band_eV": 1.36}], "formation_energy_with_fermi_level_at_valence_band_top_eV": {"+1": 0.37, "0": 1.2, "-1": 3.28}, "formation_energy_with_fermi_level_in_mid_gap_eV": 1.2, "growth_for_these_energies": {"favours_the_defect": "most", "chemical_potentials_from_elements_at_0_K_eV": {"F": -3.02, "S": -0.21}, "in_equilibrium_with": ["the phases into which the crystal would decompose, in its place", "solid AsF₃ from the Materials Project", "solid As₂S₃ from the Materials Project", "solid As₄S₄ from the Materials Project"]}, "opposite_growth": {"chemical_potentials_from_elements_at_0_K_eV": {"F": -2.92, "S": 0.0}, "in_equilibrium_with": ["the phases into which the crystal would decompose, in its place", "elemental S", "solid AsF₃ from the Materials Project", "solid As₂S₃ from the Materials Project"], "adds_to_formation_energy_eV": 0.1}, "unpaired_electrons": {"+1": 0, "0": 1, "-1": 0}, "capture_of_a_carrier": {"charge_before": -1, "captures": "hole", "zero_phonon_line_eV": 2.08, "relaxation_energy_eV": 0.76, "mean_phonon_energy_meV": 23, "huang_rhys_factor": 32.7, "classical_barrier_to_nonradiative_capture_eV": 0.58, "emission_peak_if_radiative_eV": 1.32, "emission_width_at_300_K_eV": 0.48}}, "ground_state": {"method": "r²SCAN+rVV10", "program": "our DFT code", "energy_above_hull_meV_per_atom": 54, "magnetic_order": "none"}, "notes_on_the_results": {"notes": ["Aligned by the mean electrostatic potential, HSE06's valence-band top lies 0.31 eV below r²SCAN+rVV10's, and its conduction-band bottom 0.32 eV above r²SCAN+rVV10's, whose gap is 2.82 eV with the supercell's settings. Unless it is said below, a deep level stays put while those edges move, so its depth changes by that edge's shift.", "At a charge of +1, it has 2 As at 2.00 to 2.04 Å, where S had 2 As at 2.25 Å, and lies 0.8 Å off the site. At a charge of 0, with one unpaired electron and 69% of the atoms' spin on one As, it has 1 As at 1.77 Å, where S had 2 As at 2.25 Å (of which 1 As is now 2.85 Å away), and lies 0.5 Å off the site. At a charge of −1, it has 1 As at 1.77 Å, where S had 2 As at 2.25 Å (of which 1 As is now 2.97 Å away), and lies 0.5 Å off the site.", "These energies put the crystal 54 meV per atom above its competing phases of other formulas, so it is taken as level with them, which narrows the chemical potentials' range or fixes them.", "At a charge of −1 the defect can capture a hole from the valence-band top, which frees 2.08 eV. The atoms then move, by 5.9 amu^½ Å in mass-weighted distance, and give 0.76 eV to phonons, so the emission peaks at 1.32 eV. Of that relaxation, 0.10 eV is the correction for the cell's size, mostly for the ions' polarisation beyond it. The motion and its forces are only those within the cell. By the forces that set off that motion, the phonons' mean energy is 23 meV, and so the Huang–Rhys factor is 33. That makes the band 0.31 eV wide at half its height in the cold, and 0.48 eV at 300 K. The two states' parabolas cross 0.58 eV up, which is the classical barrier to capture without light. Any error in HSE06's gap passes into these energies. Stiff modes rule the phonons' mean energy, so the Huang–Rhys factor is a lower bound. In our tests in GaN, this method's emission peaks were 0.15 to 0.9 eV too low.", "F₂ is taken as no richer than at 1000 K and 1 bar, and all else is at 0 K. With the Fermi level less than 0.17 eV below the conduction-band bottom its energy is below zero, so it would form until it had pushed the Fermi level back. No growth is in equilibrium with so unstable a crystal. Its own atoms' chemical potentials are on average 0.05 eV higher than those that are used, and one element's may be many times that, which would shift the formation energies, but not the levels.", "Only the nearest neighbours are listed, so longer bonds may be left out. HSE06 often makes so wide a gap too narrow, by a few tenths of an eV or, in the widest, by over 2 eV, so levels may lie further from one edge or both than is given, and one just inside the true gap may be missed. The edges' error also passes into the formation energies of charged states, and of those with a shallow or localised carrier.", "The remaining notes are on the crystal's structure and ground state.", "The crystal's relaxation began in space group P-1 with 6 atoms in the primitive cell, and ended within 0.03 Å of the higher symmetry of space group P2_1/m.", "Started from a learned potential's guess instead, DFT relaxes the crystal into another form, with space group C2/m and 20.57 Å³ per atom, which is 5 meV per atom lower."], "on_the_method": {"known_error": "This sort of defect wasn't checked systematically, but donors' levels deeper than 0.1 eV were 0.4 eV from measured ones on average, and anion vacancies' 0.6 eV; formation energies were 0.5 eV off for Schottky and Frenkel pairs, nearly all in halides, and a like calculation of neutral oxygen vacancies was 0.8 eV off."}}, "run_times": {"this_property": ["Our DFT code, r²SCAN single point, 2 runs (6 atoms): 9 s (80 k-points) and 17 s (324 k-points) on 4 vCPUs (AMD EPYC).", "Our DFT code, r²SCAN single point with band energies, 3 runs (6 atoms, 80 k-points): from 10 s (bands at 75 k-points) to 12 s (bands at 60 k-points) on 4 vCPUs (AMD EPYC), summing to 33 s.", "Our DFT code, HSE06 single point with band energies (6 atoms, 80 k-points, bands at 6 k-points): 47 s on 16 vCPUs (AMD EPYC).", "Our DFT code, r²SCAN single point with band energies (6 atoms, 144 k-points, bands at 4 k-points): 13 s on 4 vCPUs (Intel Xeon).", "Our DFT code, r²SCAN DFPT Γ-point phonons, permittivity and Born charges with their ground state (6 atoms, 120 k-points, further k-points of its own for the field's response): 19 s on 16 vCPUs (AMD EPYC).", "pydefect, finite-size charge corrections, 10 runs: 1 to 2 s each on 4 vCPUs (AMD EPYC), summing to 13 s.", "Its runs, timed or not, include those on the perfect crystal, and any on an element, but not those behind its hull of competing phases."]}}